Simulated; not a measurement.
{"formula": "PdGeSe3", "space_group": "C2/m", "property": "infrared spectrum", "method": {"name": "r²SCAN+rVV10, from the harmonic vibrations at Γ and the Born charges, with the response to a field in r²SCAN", "program": "dft", "known_error": "In our tests of r²SCAN on 200 measured infrared and Raman lines of 41 crystals, half of the frequencies were within 1.6% and nine in ten within 7%, soft ones worst, but no intensity was compared with a measurement."}, "notes": ["By symmetry, the optical modes are 10Ag + 5Bg, seen in Raman spectra alone; and 4Au + 8Bu, seen in infrared spectra alone.", "Only a few kinds of bond are examined in naming a mode's motion, so it may also stretch others.", "The lines are at their harmonic, transverse frequencies. Stability away from Γ wasn't calculated. Intensities are areas, averaged over directions and for a mole of the formula as it's written. A relative one has the largest as 100, and is null where symmetry forbids the line. Brackets give the direction of the field that is absorbed. Only the main shares of the kinetic energy are given."], "caution": "The crystal's structure or ground state is in some doubt; see the notes after the results.", "structure": {"cell": {"a": 14.754, "b": 3.635, "c": 9.47, "beta": 105.66}, "sites": [["Pd", "4i", 0.1146, 0, 0.4709], ["Ge", "4i", 0.4139, 0, 0.1922], ["Se", "4i", 0.1306, 0, 0.9727], ["Se", "4i", 0.3179, 0, 0.3577], ["Se", "4i", 0.42, 0, 0.7094]], "relaxed_in": "r²SCAN+rVV10", "starting_structure": "a calculated one from the Open Quantum Materials Database"}, "values": {"infrared_active_lines": 12, "strongest_line_cm-1": 247, "its_intensity_km_per_mol": 199, "total_intensity_km_per_mol": 436, "highest_polar_longitudinal_frequency_cm-1": 310, "lines": [{"frequency_cm-1": 35, "symmetry": "Ag", "relative_intensity": null, "raman_active": true, "kinetic_energy": "Se 71%, Ge 18%"}, {"frequency_cm-1": 40, "symmetry": "Ag", "relative_intensity": null, "raman_active": true, "kinetic_energy": "Se 62%, Pd 21%, Ge 16%"}, {"frequency_cm-1": 43, "symmetry": "Bg", "relative_intensity": null, "raman_active": true, "kinetic_energy": "Se 56%, Pd 43%"}, {"frequency_cm-1": 54, "symmetry": "Ag", "relative_intensity": null, "raman_active": true, "kinetic_energy": "Pd 52%, Se 34%"}, {"frequency_cm-1": 67, "symmetry": "Bg", "relative_intensity": null, "raman_active": true, "kinetic_energy": "Se 51%, Ge 48%"}, {"frequency_cm-1": 70, "symmetry": "Bu (⊥ b)", "relative_intensity": 0, "raman_active": false, "kinetic_energy": "Se 84%, Pd 16%"}, {"frequency_cm-1": 72, "symmetry": "Au (∥ b)", "relative_intensity": 0, "raman_active": false, "kinetic_energy": "Se 50%, Ge 31%, Pd 19%"}, {"frequency_cm-1": 92, "symmetry": "Ag", "relative_intensity": null, "raman_active": true, "kinetic_energy": "Se 80%, Pd 15%"}, {"frequency_cm-1": 99, "symmetry": "Bu (⊥ b)", "relative_intensity": 2, "raman_active": false, "kinetic_energy": "Se 65%, Ge 19%, Pd 16%"}, {"frequency_cm-1": 105, "symmetry": "Ag", "relative_intensity": null, "raman_active": true, "kinetic_energy": "Se 54%, Pd 25%, Ge 20%"}, {"frequency_cm-1": 109, "symmetry": "Bu (⊥ b)", "relative_intensity": 3, "raman_active": false, "kinetic_energy": "Pd 51%, Se 29%, Ge 20%"}, {"frequency_cm-1": 172, "symmetry": "Au (∥ b)", "relative_intensity": 0, "raman_active": false, "kinetic_energy": "Se 100%", "motion": "stretches Pd–Se"}, {"frequency_cm-1": 175, "symmetry": "Bg", "relative_intensity": null, "raman_active": true, "kinetic_energy": "Se 99%", "motion": "stretches Pd–Se"}, {"frequency_cm-1": 183, "symmetry": "Bu (⊥ b)", "relative_intensity": 0, "raman_active": false, "kinetic_energy": "Se 90%"}, {"frequency_cm-1": 195, "symmetry": "Ag", "relative_intensity": null, "raman_active": true, "kinetic_energy": "Se 84%, Pd 16%"}, {"frequency_cm-1": 197, "symmetry": "Bu (⊥ b)", "relative_intensity": 0, "raman_active": false, "kinetic_energy": "Se 90%"}, {"frequency_cm-1": 219, "symmetry": "Ag", "relative_intensity": null, "raman_active": true, "kinetic_energy": "Se 99%"}, {"frequency_cm-1": 228, "symmetry": "Ag", "relative_intensity": null, "raman_active": true, "kinetic_energy": "Pd 56%, Se 37%", "motion": "stretches Pd–Se"}, {"frequency_cm-1": 237, "symmetry": "Bu (⊥ b)", "relative_intensity": 3, "raman_active": false, "kinetic_energy": "Se 51%, Pd 49%", "motion": "stretches Pd–Se"}, {"frequency_cm-1": 246, "symmetry": "Bg", "relative_intensity": null, "raman_active": true, "kinetic_energy": "Pd 53%, Se 45%", "motion": "stretches Pd–Se"}, {"frequency_cm-1": 247, "symmetry": "Au (∥ b)", "relative_intensity": 100, "raman_active": false, "kinetic_energy": "Se 43%, Pd 38%, Ge 19%", "motion": "stretches Pd–Se"}, {"frequency_cm-1": 253, "symmetry": "Au (∥ b)", "relative_intensity": 27, "raman_active": false, "kinetic_energy": "Se 50%, Ge 33%, Pd 17%", "motion": "stretches Ge–Se"}, {"frequency_cm-1": 253, "symmetry": "Bg", "relative_intensity": null, "raman_active": true, "kinetic_energy": "Se 49%, Ge 49%", "motion": "stretches Ge–Se"}, {"frequency_cm-1": 274, "symmetry": "Ag", "relative_intensity": null, "raman_active": true, "kinetic_energy": "Ge 57%, Se 41%", "motion": "stretches Ge–Se"}, {"frequency_cm-1": 296, "symmetry": "Bu (⊥ b)", "relative_intensity": 41, "raman_active": false, "kinetic_energy": "Ge 60%, Se 39%", "motion": "stretches Ge–Se"}, {"frequency_cm-1": 302, "symmetry": "Bu (⊥ b)", "relative_intensity": 42, "raman_active": false, "kinetic_energy": "Ge 61%, Se 38%", "motion": "stretches Ge–Se"}, {"frequency_cm-1": 312, "symmetry": "Ag", "relative_intensity": null, "raman_active": true, "kinetic_energy": "Ge 62%, Se 38%", "motion": "stretches Ge–Se"}]}, "ground_state": {"method": "r²SCAN+rVV10", "program": "dft", "energy_above_hull_meV_per_atom": 0, "magnetic_order": "none"}, "notes_on_the_results": {"notes": ["The Born charges, as means over directions and each element's atoms, are 0.63 for Pd, 2.39 for Ge and −1.01 for Se. A line's dipole needn't follow from the mean Born charges, since their principal values run from −0.23 to 1.90 for Pd, from 1.82 to 2.81 for Ge and from −2.67 to −0.16 for Se.", "The remaining notes are on the crystal's structure and ground state.", "The crystal's relaxation moved far from the starting structure.", "At its size, the gap in r²SCAN+rVV10 is typically 20 to 40% too narrow, by our tests, and can be under half the real one."]}, "run_times": {"this_property": ["r²SCAN+rVV10 finite-difference Γ-point phonons with their ground state (10 atoms, 120 k-points): 1.9 min on 16 vCPUs (AMD EPYC).", "r²SCAN DFPT permittivity and Born charges with their ground state (10 atoms, 120 k-points, further k-points of its own for the field's response): 43 s on 16 vCPUs (AMD EPYC).", "Together these used 41 vCPU-minutes."]}}